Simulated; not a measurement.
{"formula": "La9In3C2", "space_group": "P-3m1", "property": "surface energy and work function", "of": {"face": "(1 0 -1 1)", "terminations": ["La3In3, with La6C2 at 2.60 Å beneath it as cut", "La6C2, with La3In3 at 2.60 Å beneath it as cut"]}, "method": {"name": "r²SCAN on a slab", "program": "dft", "known_error": "In our r²SCAN tests on four faces of Fe and Ni, work functions were 0.25 to 1.0 eV too low, and Fe's mean surface energy matched measurement; other magnets' are untested."}, "notes": ["The slab was started in the crystal's magnetic order, and no other was tried at the face.", "The surface stress is rough: in our test on one face of a metal, it went from 0.8 to 1.9 N/m with the mesh and the thickness.", "The slab's two sides differ, so its energy and stress are their means, and any pair of numbers is in the order of the terminations.", "The slab is bare and stoichiometric. A learned potential (PET-OMat) chose its cut and starting positions, from which r²SCAN relaxed it, with its middle held. A reconstruction may have been missed, and no other thickness was tried.", "The remaining notes are on the crystal's structure and ground state.", "r²SCAN can give a metal moments that are too large, or that the real one lacks, and can choose the wrong order."], "caution": "The crystal's structure or ground state is in some doubt; see the notes after the results.", "structure": {"cell": {"a": 7.339, "c": 9.027}, "sites": [["La", "3e", 0.5, 0, 0], ["La", "6i", 0.1707, 0.8293, 0.329], ["In", "1a", 0, 0, 0], ["In", "2d", "1/3", "2/3", 0.6665], ["C", "2d", "1/3", "2/3", 0.1808]], "relaxed_in": "r²SCAN", "starting_structure": "a calculated one from the Alexandria database", "slab": {"atoms": 28, "thickness_A": 10.4, "surface_cell": {"a": 7.34, "b": 11.63, "gamma": 71.6}}}, "values": {"mean_surface_energy_J_per_m2": 0.82, "work_function_eV": [2.78, 2.93], "mean_tensile_surface_stress_averaged_over_directions_N_per_m": 0.9, "outer_atoms_move_out_from_slab_middle_A": [{"La": {"least": -0.09, "greatest": 0.18}, "In": -0.38}, {"C": -0.15, "La": -0.01}]}, "ground_state": {"method": "r²SCAN", "program": "dft", "energy_above_hull_meV_per_atom": 0, "magnetic_order": "ferromagnetic", "kind_of_order_is_decided_in_this_method": false}, "notes_on_the_results": {"notes": ["The cut breaks 14.8 La–In (3.67 to 3.68 Å), 14.8 La–La (3.58 to 3.77 Å) and 2.5 La–C (2.46 to 2.67 Å) bonds per nm², for the two new faces together.", "The remaining notes are on the crystal's structure and ground state.", "The magnetic order is undecided, since a rougher run with opposed spins, which are slight within the atomic spheres, ended near or below parallel spins and wasn't followed up."]}, "run_times": {"this_property": ["The learned potential PET-OMat, first guess at the structure, which DFT may not use (14 atoms): 9 s on 4 vCPUs (Intel Xeon).", "The learned potential PET-OMat, screening and relaxations of candidate slabs, 3 runs (at most 96 atoms): from 60 s (1 face) to 4.0 min (12 faces) on 16 vCPUs (AMD EPYC), summing to 6.0 min.", "r²SCAN relaxation in a fixed cell, 4 runs (spin-polarised, cell with vacuum): from 2.3 min (28 atoms, 25 k-points, 5 steps) to 12 min (56 atoms, 10 k-points, 7 steps) on 16 vCPUs, summing to 23 min.", "r²SCAN single point, 8 runs (spin-polarised): from 79 s (14 atoms, 8×8×8 k-mesh) to 14 min (56 atoms, 24 k-points, cell with vacuum) on 16 vCPUs, summing to 47 min.", "Together these used 20 vCPU-hours.", "These runs were for 4 cuts of its faces together."]}}